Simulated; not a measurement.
{"formula": "CsNaTiBr6", "space_group": "P312", "property": "spin–orbit splittings at the band edges", "method": {"name": "r²SCAN with spin–orbit coupling", "program": "dft", "known_error": "In our tests on 11 semiconductors with no atom heavier than tellurium, r²SCAN's split-off energies were typically 5% under the measured ones (in Carrier and Wei, arXiv:cond-mat/0403409), while its gaps are usually too narrow, and its spin splittings have had only one test against measurement (Sakano et al., arXiv:1205.3005)."}, "notes": ["The bands, and so the gap, were made self-consistent with spin–orbit coupling, with no atom moved.", "Coordinates of k are in the reciprocal axes of the conventional cell.", "The remaining notes are on the crystal's structure and ground state.", "The gap of a halide in r²SCAN+rVV10 is typically 25 to 35% too narrow, by our tests."], "caution": "Some of these results are doubtful; see the notes after them.", "values": {"r²SCAN_gap_without_the_coupling_eV": 2.03, "r²SCAN_gap_with_the_coupling_eV": 1.96, "valence_top_at": "near k = (0.33, 0.33, 0.33)", "conduction_bottom_at": "Γ", "valence_spin_splitting_meV": 1, "conduction_spin_splitting_meV": 0, "conduction_spin_splitting_coefficient_α_eV_Å": "under 0.05"}, "structure": {"cell": {"a": 7.1, "c": 7.784}, "sites": [["Cs", "1a", 0, 0, 0], ["Na", "1d", "1/3", "2/3", 0.5], ["Ti", "1f", "2/3", "1/3", 0.5], ["Br", "6l", 0.3854, 0.0396, 0.6889]], "relaxed_in": "r²SCAN+rVV10", "starting_structure": "a calculated one from the Alexandria database"}, "ground_state": {"method": "r²SCAN+rVV10", "program": "dft", "energy_above_hull_meV_per_atom": 83, "magnetic_order": "none"}, "notes_on_the_results": {"notes": ["Without the coupling, the conduction edge at Γ has three levels within 112 meV. With it, the second pair of levels there lies 101 meV higher than the first, and the third 140 meV higher. The closest fit to one threefold level has a split-off energy of 52 meV, with the reverse of the coupling's sign in p orbitals. That doesn't count as a value, since unrelated levels can fit an energy so far under their spread by chance.", "Without the coupling, the valence edge isn't a threefold level that lies clear of the other bands, so it gets no split-off energy.", "Spins at the valence edge: the band's two branches lie 1.4 meV apart. The edge is a valley away from the k-points at which time reversal makes them meet, so it has no linear coefficient. Of such points the band comes nearest to the edge at M, 20 meV lower, near which its branches part by 2αk, with α of 0.16 eV Å along [2 1 0], 0.06 roughly along [0 1 1], and next to nothing at right angles to both.", "Spins at the conduction edge: the band's two branches lie within 1 meV of each other. Near Γ they have no splitting that is linear in k, or one with a coefficient under 0.05 eV Å."]}, "run_times": {"this_property": ["r²SCAN single point, 2 runs (9 atoms): 13 s (48 k-points) and 20 s (150 k-points) on 4 vCPUs (Intel Xeon).", "r²SCAN single point with band energies, 2 runs (9 atoms, 48 k-points): 12 s (bands at 15 k-points) and 16 s (bands at 34 k-points) on 4 vCPUs (Intel Xeon).", "r²SCAN+SOC single point with band energies (9 atoms, 48 k-points, with a search for the band edges over many further k-points): 34 s on 16 vCPUs (Intel Xeon).", "Together these used 13 vCPU-minutes."]}}